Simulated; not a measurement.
{"formula": "UPuNiPt", "space_group": "F-43m", "property": "magnetic ground state among collinear orders", "method": {"name": "r²SCAN", "program": "dft", "known_error": "On compounds of Ce, Yb and the actinides in our tests, it told rightly whether a magnet has a net moment or is an antiferromagnet in 29 of 41, and gave moments to 30 of 43 that have no magnetic order."}, "notes": ["The moments are spins alone, and a site's is that within a sphere whose radius is about 0.4 of its atom's shortest bond.", "The values with spin–orbit coupling rest on a further run, with no atom moved and the spins started along c. All the others leave it out. A small change in an actinide's spin doesn't show that the coupling matters little.", "A partly filled 5f shell has several states in r²SCAN, and a calculation can end in one that is up to 0.1 eV per atom above the lowest, with another gap and another ranking of the magnetic orders. In our tests, r²SCAN's volumes for metals with moments on uranium, plutonium or americium ran from 6% too small to 15% too large.", "The moments on uranium and plutonium are the spins alone, without the orbital moment, which opposes the spin and is usually as large or larger. The real moments on uranium and plutonium, and their order, may be quite different, and in many such metals they vanish. With five 5f electrons plutonium's real moment is about 1 μB at most, and with six it is zero, so a larger spin here doesn't mean a larger real moment.", "The fillings of the 5f orbitals in these states weren't compared, so some of the difference between them may not be a coupling of the spins.", "Plain r²SCAN's moments in the antiferromagnetic metals that we tested were about right where the measured ones are large, but 1 to 2 μB too high where those are about 2 μB or less. Plain r²SCAN also gives moments, small or large, to many metals that have no magnetic order."], "caution": "Some of these results are doubtful; see the notes after them.", "structure": {"cell": {"a": 6.569}, "sites": [["U", "4a", 0, 0, 0], ["Pu", "4c", 0.25, 0.25, 0.25], ["Ni", "4b", 0.5, 0.5, 0.5], ["Pt", "4d", 0.75, 0.75, 0.75]], "relaxed_in": "r²SCAN", "starting_structure": "a calculated one from the Alexandria database"}, "values": {"magnetic_order": "antiferromagnetic", "kind_of_order_is_decided_in_this_method": true, "net_moment_μB_per_formula_unit": 0.0, "site_moments_μB": {"U": [1.62, -1.62], "Pu": [4.68, -4.68], "Ni": [0.14, -0.14], "Pt": [0.04, -0.04]}, "with_spin_orbit": {"sizes_of_spin_moments_μB": {"U": 1.26, "Pu": 4.44}}, "without_it_on_the_same_k_points": {"sizes_of_spin_moments_μB": {"U": 1.62, "Pu": 4.68}}, "list_of_orders": [{"order": "the ground state's order (spins opposed in half of the Pu–Pu pairs at 4.62 Å and all at 6.53 Å)", "energy_meV_per_magnetic_atom": -25}, {"order": "parallel spins on Pu with Ni opposed", "energy_meV_per_magnetic_atom": 0}, {"order": "spins opposed in 2/3 of the Pu–Pu pairs at 4.62 Å and none at 6.53 Å", "energy_meV_per_magnetic_atom": 1.2}, {"order": "spins opposed in 2/3 of the Pu–Pu pairs at 4.62 Å and 1/3 at 6.53 Å", "energy_meV_per_magnetic_atom": 12.2}]}, "ground_state": {"method": "r²SCAN", "program": "dft", "energy_above_hull_meV_per_atom": 137}, "notes_on_the_results": {"notes": ["By their coarse meshes of k-points, the list's energies can be several meV off.", "Spins are opposed in 1/4 of the Pu–U pairs at 2.84 Å. The spins form (111) layers 0.9 to 2.8 Å apart, two up and two down.", "This is the lowest state found from four collinear starts. The list's distances and energies, per U or Pu atom, are from rougher runs with fewer k-points, on the structure relaxed from parallel spins. With the two compared states relaxed and with the full k-points, this state lies 34 meV per U or Pu atom below parallel spins.", "In its magnetic order, a distortion strains the crystal by up to 0.8% and shifts atoms by up to 0.02 Å, which is averaged out in the structure that is given.", "DFT can miss strong correlation in the 5f bands of uranium and plutonium, so the real states at the Fermi level may be quite different.", "Spin–orbit coupling takes the ground state's density of states at the Fermi level from 0.89 to 1.41 per eV per atom. So large a change may come from a sharp peak, and is then unreliable."]}}